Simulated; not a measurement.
{"formula": "Mg3In", "space_group": "I4/mmm", "property": "plasma frequency and Fermi velocity", "method": {"name": "r²SCAN", "program": "The DFT code and BoltzTraP2 26.3.1", "known_error": "In our tests on 28 metals, its plasma frequencies missed the measured ones by 13% in the median and were mostly too high, most of all in the magnets Fe and FeSn, at 1.7 and 2.6 times the measured."}, "notes": ["BoltzTraP2 interpolated the bands from 1352 irreducible k-points. The sums over the Fermi surface are at 300 K, without spin–orbit coupling. The plasma frequency is Drude's, unscreened. All electrons are taken to have one mean free path λ, which isn't calculated. Correlations that make electrons heavier are left out."], "values": {"plasma_frequency_eV": 7.9, "rms_fermi_velocity_1e5_m_per_s": 12.0, "resistivity_times_mean_free_path_1e-16_ohm_m2": 9.79, "lowest_plasma_frequency_eV": 7.86, "highest_plasma_frequency_eV": 7.98, "resistivity_times_mean_free_path_along_best_axis_1e-16_ohm_m2": 9.75, "resistivity_times_mean_free_path_along_worst_axis_1e-16_ohm_m2": 9.86}, "structure": {"cell": {"a": 4.47, "c": 8.958}, "sites": [["Mg", "2a", 0, 0, 0], ["Mg", "4d", 0, 0.5, 0.25], ["In", "2b", 0, 0, 0.5]], "relaxed_in": "r²SCAN", "starting_structure": "a calculated one from the Alexandria database"}, "ground_state": {"method": "r²SCAN", "program": "dft", "energy_above_hull_meV_per_atom": 15, "magnetic_order": "none"}, "notes_on_the_results": {"notes": ["The plasma frequency is 7.86 eV in the ab plane and 7.98 along c, with a root mean square of 7.90. On their own k-mesh, these sums have 0.37 states per eV and atom at the Fermi level.", "The resistivity times λ is 9.75 × 10⁻¹⁶ Ω m² in the ab plane and 9.86 along c, with a harmonic mean of 9.79.", "The remaining notes are on the crystal's structure and ground state.", "The crystal lies 15 meV per atom above another structure of this formula, one from the Materials Project in space group R-3m."]}, "run_times": {"this_property": ["r²SCAN single point with band energies, 6 runs (4 atoms, 600 k-points): from 8 s (bands at 89 k-points) to 27 s (bands at 528 k-points) on 4 vCPUs (Intel Xeon), summing to 1.9 min.", "r²SCAN single point with band energies (4 atoms, 600 k-points, bands at 1,352 k-points): 9 s on 16 vCPUs (Intel Xeon).", "BoltzTraP2, band interpolation and Boltzmann transport, 4 runs (4 atoms, 5 bands): from 9 s (89 irreducible k-points) to 17 s (1,352 irreducible k-points) on 4 vCPUs (AMD EPYC), summing to 48 s.", "Together these used 13 vCPU-minutes."]}}